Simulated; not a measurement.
{"formula": "TaMn4Zn", "space_group": "F-43m", "property": "altermagnetism and spin splitting", "method": {"name": "r²SCAN", "program": "dft", "known_error": "Its classing of a given order agreed with a second analysis for all 137 antiferromagnets in our tests, so it is as sure as the calculated order and structure."}, "notes": ["The values leave out spin–orbit coupling.", "The remaining notes are on the crystal's structure and ground state.", "r²SCAN can give a metal moments that are too large, or that the real one lacks, and can choose the wrong order."], "caution": "The crystal's structure or ground state is in some doubt; see the notes after the results.", "structure": {"cell": {"a": 6.84}, "sites": [["Ta", "4a", 0, 0, 0], ["Mn", "16e", 0.6236, 0.6236, 0.6236], ["Zn", "4c", 0.25, 0.25, 0.25]], "relaxed_in": "r²SCAN", "starting_structure": "a calculated one from the Alexandria database"}, "values": {"is_altermagnet": false, "largest_spin_moment_within_a_sphere_μB": 2.4, "best_other_order_less_best_altermagnet_meV_per_magnetic_atom": -71}, "ground_state": {"method": "r²SCAN", "program": "dft", "energy_above_hull_meV_per_atom": 152, "magnetic_order": "antiferromagnetic"}, "notes_on_the_results": {"notes": ["In the calculated order, spins are opposed in 2/3 of the Mn–Mn pairs at 2.39 Å and in none at 2.44 Å. The real crystal's pattern can be another.", "It isn't an altermagnet, since a translation takes one spin's atoms to the other's, which makes the two spins' bands the same at every k-point. Of the orders that were searched, the best altermagnet lies 71 meV per Mn higher. That compares the best order of each sort on the structure and k-points of the search's rougher runs, and so leaves out what each gains by relaxing.", "The remaining notes are on the crystal's structure and ground state.", "In its magnetic order, a distortion strains the crystal by up to 0.7% and shifts atoms by up to 0.03 Å, which is averaged out in the structure that is given."]}}